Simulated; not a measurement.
{"formula": "Cs2SiP2", "space_group": "Ibam", "property": "Seebeck coefficient against doping and temperature", "of": {"carriers": "holes"}, "method": {"name": "Boltzmann equation at a constant relaxation time, on HSE06's bands with spin–orbit coupling, as our own script fitted them to its levels and r²SCAN's", "program": "The DFT code and BoltzTraP2 26.3.1", "known_error": "In our only tests with gaps over 1 eV in r²SCAN, on three oxides and TiCoSb, whose gaps reach 2.2 eV, it fell short of all 14 measured coefficients, typically by a third."}, "notes": ["BoltzTraP2 interpolated the bands from 339 k-points that symmetry leaves distinct, and misses further points near the edges by about 1 meV.", "Each mass is that of one parabolic band with as many holes and the same conductivity or Seebeck coefficient.", "The values without an axis are for grains of all orientations side by side.", "While one sign of carrier conducts, the coefficient depends on how the relaxation time changes with energy, and not on its length. The second set of values has scattering in proportion to the density of states, which in doped crystals missed measurements by more, nearly always falling short, and sometimes had the wrong sign.", "The highest power factor is sought among the dopings of 10¹⁷ to 10²¹ per cm³ that give the coefficient the carriers' own sign, and leave the Fermi level within 0.5 eV of the gap.", "Doping only moves the Fermi level in the static crystal's bands, which is crude at 10²¹ per cm³. Phonon drag and polarons are left out, and whether the crystal can be so doped or so heated isn't calculated.", "The remaining notes are on the crystal's structure and ground state.", "The gap in r²SCAN+rVV10 is typically 20 to 30% too narrow, by our tests."], "values": {"net_doping_per_cm3": [1e+18, 1e+19, 1e+20, 1e+21], "seebeck_coefficient_microvolt_per_K": {"300 K": [491, 296, 126, 45], "600 K": [595, 398, 212, 73], "900 K": [654, 456, 264, 93]}, "seebeck_coefficient_with_scattering_by_density_of_states_microvolt_per_K": {"300 K": [431, 238, 76, 34], "600 K": [524, 328, 144, 60], "900 K": [588, 390, 201, 76]}, "seebeck_coefficient_by_axis_microvolt_per_K": {"a": {"300 K": [482, 287, 112, -18], "600 K": [561, 363, 171, 0], "900 K": [603, 405, 209, 34]}, "b": {"300 K": [486, 291, 118, -11], "600 K": [569, 371, 180, 4], "900 K": [609, 411, 215, 27]}, "c": {"300 K": [495, 300, 132, 57], "600 K": [610, 413, 228, 86], "900 K": [672, 474, 281, 104]}}, "conductivity_over_relaxation_time_1e18_per_ohm_m_s": {"300 K": [0.032, 0.32, 3.0, 20], "600 K": [0.028, 0.27, 2.6, 19], "900 K": [0.024, 0.24, 2.3, 18]}, "conductivity_over_relaxation_time_by_axis_1e18_per_ohm_m_s": {"a": {"300 K": [0.015, 0.15, 1.3, 3.6], "600 K": [0.011, 0.11, 0.98, 3.3], "900 K": [0.0078, 0.077, 0.7, 2.9]}, "b": {"300 K": [0.021, 0.2, 1.9, 6.5], "600 K": [0.016, 0.16, 1.4, 5.6], "900 K": [0.012, 0.11, 1.1, 4.8]}, "c": {"300 K": [0.06, 0.6, 5.8, 50], "600 K": [0.056, 0.56, 5.4, 48], "900 K": [0.052, 0.52, 5.1, 45]}}, "fermi_level_below_the_valence_band_top_eV": {"300 K": [-0.08, -0.02, 0.07, 0.25], "600 K": [-0.23, -0.11, 0.03, 0.25], "900 K": [-0.4, -0.22, -0.03, 0.23]}, "conductivity_mass_in_electron_masses": {"300 K": [0.88, 0.88, 0.95, 1.4], "600 K": [1.0, 1.0, 1.1, 1.5], "900 K": [1.2, 1.2, 1.2, 1.6]}, "seebeck_mass_in_electron_masses": {"300 K": [0.98, 0.99, 1.0, 1.5], "600 K": [1.1, 1.1, 1.1, 1.3], "900 K": [1.2, 1.2, 1.2, 1.1]}, "highest_power_factor_over_relaxation_time_1e10_W_per_m_K2_s": {"300 K": 4.8, "600 K": 14, "900 K": 21}, "doping_at_that_power_factor_per_cm3": {"300 K": 1e+20, "600 K": 3e+20, "900 K": 4e+20}, "seebeck_coefficient_at_that_power_factor_microvolt_per_K": {"300 K": 129, "600 K": 132, "900 K": 161}, "gap_of_these_bands_eV": 2.04}, "structure": {"cell": {"a": 7.413, "b": 14.144, "c": 6.171}, "sites": [["Cs", "8j", 0.1624, 0.351, 0], ["Si", "4a", 0, 0, 0.25], ["P", "8j", 0.153, 0.0874, 0]], "relaxed_in": "r²SCAN+rVV10", "starting_structure": "a measured one from the Crystallography Open Database"}, "ground_state": {"method": "r²SCAN+rVV10", "program": "dft", "energy_above_hull_meV_per_atom": 0, "magnetic_order": "none"}, "notes_on_the_results": {"notes": ["The bands are r²SCAN's, corrected by a fit to HSE06's own levels at 54 k-points. Near the edges the fit misses a point that is left out of it by about 3 meV, on average.", "The bands have a gap of 2.04 eV, against a gap of 1.62 eV in r²SCAN with spin–orbit coupling.", "Within 0.3 eV of their top, the valence bands have maxima at the zone-boundary point k = (0, 1, 0) (one valley). Here k is in the reciprocal axes of the conventional cell. Valleys with a barrier of under 15 meV between them count as one."]}, "run_times": {"this_property": ["r²SCAN single point, 2 runs (10 atoms): 7 s (32 k-points) and 10 s (135 k-points) on 4 vCPUs (AMD EPYC).", "r²SCAN single point with band energies, 3 runs (10 atoms, 32 k-points): from 10 s (bands at 23 k-points) to 19 s (bands at 49 k-points) on 4 vCPUs (AMD EPYC), summing to 43 s.", "r²SCAN+SOC single point with band energies, 6 runs (10 atoms, 32 k-points): from 7 s (bands at 5 k-points) to 45 s (bands at 162 k-points) on 16 vCPUs (AMD EPYC), summing to 2.1 min.", "Gaussian-process model of a hybrid's correction to the bands, 3 runs: 1 to 2 s each on 4 vCPUs (AMD EPYC), summing to 5 s.", "HSE06+SOC single point with band energies, 2 runs (10 atoms, 16 k-points, light settings): 78 s (bands at 20 k-points) and 1.9 min (bands at 28 k-points) on 16 vCPUs.", "BoltzTraP2, band interpolation and Boltzmann transport (10 atoms, 9 bands, 339 irreducible k-points): 6 s on 4 vCPUs (AMD EPYC).", "BoltzTraP2, band interpolation and search for valleys (10 atoms, 9 bands, 339 irreducible k-points): 3 s on 4 vCPUs (AMD EPYC).", "Together these used 91 vCPU-minutes."]}}